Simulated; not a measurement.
{"formula": "La2MnPt3Si4", "space_group": "P-4m2", "property": "magnetic moments under pressure", "method": {"name": "r²SCAN, from cells of slightly less and more volume with the shape and atoms relaxed, at 0 K", "program": "dft", "known_error": "In our tests of r²SCAN on three strongly magnetic metals, the net moment's fall with pressure was within 12% of the measured one in two of them, but three times too small in YFe₂, and in 29 crystals whose d ln m/d ln V was 1 or more, another meta-GGA found no magnetic order in half, and typically differed by a factor of two in the rest."}, "notes": ["The values leave out spin–orbit coupling.", "The remaining notes are on the crystal's structure and ground state.", "r²SCAN can give a metal moments that are too large, or that the real one lacks, and can choose the wrong order."], "caution": "The crystal's structure or ground state is in some doubt; see the notes after the results.", "structure": {"cell": {"a": 4.238, "c": 10.215}, "sites": [["La", "2g", 0, 0.5, 0.2553], ["Mn", "1a", 0, 0, 0], ["Pt", "1b", 0.5, 0.5, 0], ["Pt", "2g", 0, 0.5, 0.6182], ["Si", "1c", 0.5, 0.5, 0.5], ["Si", "1d", 0, 0, 0.5], ["Si", "2g", 0, 0.5, 0.8627]], "relaxed_in": "r²SCAN", "starting_structure": "a calculated one from the Alexandria database"}, "values": {"log_moment_slope_with_log_volume": 0.73, "hydrostatic_bulk_modulus_GPa": 133}, "ground_state": {"method": "r²SCAN", "program": "dft", "energy_above_hull_meV_per_atom": 0, "magnetic_order": "antiferromagnetic"}, "notes_on_the_results": {"notes": ["With 2% less and more volume (steps of 0.02 in ln V), and the shape and atoms relaxed, in the same magnetic order, the pressure changes by +2.78 and −2.54 GPa, which is a bulk modulus of 133 GPa. Each 1% of volume changes a by 0.36% and c by 0.29%.", "The integral of the spin density's size, which is 0.45 μB per atom, changes by −1.53% when squeezed and by +1.39% when stretched, so d ln m/d ln V is 0.73.", "The remaining notes are on the crystal's structure and ground state.", "In its magnetic order, a distortion shifts atoms by up to 0.01 Å, which is averaged out in the structure that is given."]}, "run_times": {"this_property": ["r²SCAN relaxation in a fixed cell, 6 runs (20 atoms, 240 k-points, spin-polarised): from 66 s (2 steps) to 3.0 min (4 steps) on 16 vCPUs (AMD EPYC), summing to 12 min."]}}